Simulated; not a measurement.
{"formula": "CsPb(CO3)F", "space_group": "P-6m2", "property": "Pockels effect", "method": {"name": "r²SCAN perturbation theory for χ⁽²⁾, the Raman tensors, the Born charges and the vibrations at Γ, in a clamped cell at 0 K and at low optical frequency", "program": "The DFT code, with our own scripts for combining those by Veithen, Gonze and Ghosez's formula", "known_error": "In our tests of χ⁽²⁾, from which the electrons' part follows, on 17 crystals with gaps over 1.5 eV in r²SCAN, a main entry was typically 15% from the one measured with infrared light and at worst 3 times it, in NaNO₂, and small entries were far rougher."}, "notes": ["The electrons' response keeps r²SCAN's own gap, which is about 4.0 eV on its k-mesh, though a mesh can miss the band edges. The electrons' part of r doesn't rest on the vibrations, and is given for its own best directions.", "The values leave out spin–orbit coupling.", "The remaining notes are on the crystal's structure and ground state.", "The gap in r²SCAN is typically 20 to 30% too narrow, by our tests.", "With spin–orbit coupling a gap in r²SCAN is usually too narrow, so it needn't be nearer the real one than the gap without."], "structure": {"cell": {"a": 5.414, "c": 4.985}, "sites": [["Cs", "1a", 0, 0, 0], ["Pb", "1d", "1/3", "2/3", 0.5], ["C", "1f", "2/3", "1/3", 0.5], ["O", "3k", 0.8041, 0.1959, 0.5], ["F", "1c", "1/3", "2/3", 0]], "relaxed_in": "r²SCAN", "starting_structure": "a measured one from the Crystallography Open Database"}, "values": {"largest_r_pm_per_V": null, "largest_n3r_pm_per_V": null, "largest_n3r_over_the_permittivity_along_the_field_pm_per_V": null, "largest_electrons_part_pm_per_V": 2.93, "refractive_indices_for_light_polarised": {"across c": 1.822, "along c": 1.684}}, "ground_state": {"method": "r²SCAN", "program": "dft", "energy_above_hull_meV_per_atom": 0, "magnetic_order": "none"}, "notes_on_the_results": {"notes": ["No r is given. A vibration at Γ is imaginary, at 98i cm⁻¹, so in r²SCAN the crystal would distort, unless zero-point motion or heat holds it. The ions' response is given only at a minimum. That vibration's kinetic energy is 92% F. Moving the atoms along the vibration at 98i cm⁻¹ would lower the space group to P3m1."]}, "run_times": {"this_property": ["r²SCAN DFPT Raman tensors and χ⁽²⁾ with their ground state (7 atoms, 36 k-points, 252-point k-mesh for the density and further k-points of its own for the field's response): 32 s on 16 vCPUs (AMD EPYC).", "r²SCAN DFPT Γ-point phonons, permittivity and Born charges with their ground state (7 atoms, 5×5×5 k-mesh, further k-points of its own for the field's response): 50 s on 4 vCPUs (AMD EPYC).", "Together these used 12 vCPU-minutes."]}}